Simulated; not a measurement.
{"formula": "Mg3Al2Si3O12", "space_group": "Ia-3d", "property": "the elastic constants, and the bulk, shear and Young's moduli", "method": {"name": "small strains, starting from the crystal as relaxed in LDA", "program": "our DFT code", "run_in": "LDA", "as_run": ["Our DFT code strained the relaxed crystal, in LDA."], "in_general": "The cell is strained slightly along each independent direction, its atoms are relaxed, and the elastic constants are read from the stresses, in the ground state's own method and magnetic order. The moduli are Hill's means for a dense polycrystal at 0 K. They say how a perfect crystal gives at first, and nothing of when it yields or breaks. Our DFT code, VASP or ABINIT gives the forces and stresses, and our own scripts fit the constants to them. Outside our DFT code they also relax the atoms, and they correct VASP's stress for its cutoff."}, "notes": ["Our DFT code strained the relaxed crystal, in LDA."], "values": {"bulk_modulus_in_GPa": 178, "shear_modulus_in_GPa": 92, "Young's_modulus_in_GPa": 236}, "structure": {"cell": {"a": 11.349}, "sites": [["Mg", "24c", 0.125, 0, 0.25], ["Al", "16a", 0, 0, 0], ["Si", "24d", 0.375, 0, 0.25], ["O", "96h", 0.0326, 0.5518, 0.347]], "relaxed_in": "LDA", "starting_structure": "a measured one from the Crystallography Open Database"}, "notes_on_the_results": {"notes": ["Elastic constants in GPa (atoms relaxed under strains of about 1%): C₁₁ = 304, C₁₂ = 115, C₄₄ = 91.1.", "A polycrystal, by Hill's mean: bulk modulus 178 GPa, shear modulus 92.5 GPa, Young's modulus 236 GPa, Poisson's ratio 0.28."]}, "run_times": {"this_calculation": ["Our DFT code, LDA relaxation in a fixed cell for the elastic constants, 3 runs (80 atoms, 3×3×3 k-mesh): from 18 s (2 steps) to 26 s (5 steps) on 16 vCPUs (AMD EPYC), summing to 68 s."]}}